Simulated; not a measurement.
{"formula": "MgRhAu2", "space_group": "P4/mmm", "property": "electric field gradients and quadrupole couplings", "method": {"name": "r²SCAN", "program": "dft", "known_error": "These runs use's own PAW data, which differ from the ground state's."}, "notes": ["The gradients are for atoms at rest. Vzz is the tensor's principal value of largest size. A coupling is the size of eQVzz/h, for the isotope's tabulated quadrupole moment Q (Stone, IAEA, INDC(NDS)-0833, 2021).", "Spin–orbit coupling is left out, which can move the gradients at and beside Au. In our tests it moved some heavy elements' by next to nothing, and Bi's in Bi₂Se₃ by over half."], "caution": "Some of these results are doubtful; see the notes after them.", "values": {"sites": {"Mg": {"Vzz_1e21_V_per_m2": 0.87, "asymmetry": 0.0, "isotope": "25Mg", "quadrupole_coupling_size_MHz": 4.18, "highest_NQR_line_MHz": 1.26}, "Rh": {"Vzz_1e21_V_per_m2": -1.75, "asymmetry": 0.0}, "Au": {"Vzz_1e21_V_per_m2": 15.2, "asymmetry": 0.36, "Vzz_axis": "at right angles to c", "isotope": "197Au", "quadrupole_coupling_size_MHz": 202, "highest_NQR_line_MHz": 103}}}, "structure": {"cell": {"a": 3.998, "c": 4.02}, "sites": [["Mg", "1a", 0, 0, 0], ["Rh", "1c", 0.5, 0.5, 0], ["Au", "2e", 0, 0.5, 0.5]], "relaxed_in": "r²SCAN", "starting_structure": "a calculated one from the Alexandria database"}, "ground_state": {"method": "r²SCAN", "program": "dft", "energy_above_hull_meV_per_atom": 24, "magnetic_order": "none"}, "notes_on_the_results": {"notes": ["By Löwdin's projections in the DFT code, Au's d orbitals hold 9.73 electrons, and dxy + dx²−y² − (dxz + dyz)/2 − dz² is −0.04, with z along the axis of Vzz. These counts move charge from anions to cations, so they compare only between sites with like neighbours, and to about 0.03 electron. A positive imbalance makes Vzz more positive, but uneven p orbitals, which aren't counted, often outweigh it.", "The gradient at Au is less sure than the known error says. Those of linear gold(I) were 11 to 38% too small, and those of square-planar gold(III) up to 1.9 mm/s off, most of all where the measured one is near zero.", "At Mg and Rh, a coarser mesh of k-points may change the gradient by up to a quarter, or by 0.04 × 10²¹ V/m² where it is small."]}, "run_times": {"this_property": ["r²SCAN single point with electric field gradients (4 atoms, 14,896 k-points): 2.4 min on 4 vCPUs (Intel Xeon).", "r²SCAN single point with electric field gradients on a coarser k-mesh as a check (4 atoms, 6,144 k-points): 41 s on 4 vCPUs (Intel Xeon).", "r²SCAN single point (4 atoms, 3,168 k-points): 18 s on 4 vCPUs (AMD EPYC).", "Together these used 14 vCPU-minutes."]}}